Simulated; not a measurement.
{"formula": "Pb9(ClO4)2F16", "space_group": "R-3", "property": "effective masses", "method": {"name": "r²SCAN+rVV10 without spin–orbit coupling or phonons, as the bare bands' conductivity masses, averaged over each edge's carriers at 300 K", "program": "The DFT code and BoltzTraP2 26.3.1"}, "notes": ["A carrier's mass is the harmonic mean over directions.", "The distance to the next band is the least at one k-point, among the states within 0.1 eV of the edge.", "A density-of-states mass gives the effective density of states at 300 K, and can lie under the conductivity mass where a band isn't parabolic.", "Spin–orbit coupling on its heavy atoms can change the masses markedly.", "Values are capped at 50 mₑ. A heavier mass is only rough, and the interpolation's noise can make it far too light.", "Coordinates of k are in the reciprocal axes of the conventional cell.", "The remaining notes are on the crystal's structure and ground state.", "The gap of a halide in r²SCAN+rVV10 is typically 25 to 35% too narrow, by our tests.", "With spin–orbit coupling a gap in r²SCAN+rVV10 is usually too narrow, so it needn't be nearer the real one than the gap without."], "caution": "Some of these results are doubtful; see the notes after them.", "structure": {"cell": {"a": 7.328, "c": 36.784}, "sites": [["Pb", "3a", 0, 0, 0], ["Pb", "6c", 0, 0, 0.3419], ["Pb", "18f", 0.0088, 0.36, 0.4181], ["Cl", "6c", 0, 0, 0.1584], ["O", "6c", 0, 0, 0.198], ["O", "18f", 0.0359, 0.8337, 0.1454], ["F", "6c", 0, 0, 0.068], ["F", "6c", 0, 0, 0.2732], ["F", "18f", 0.0058, 0.2374, 0.5986], ["F", "18f", 0.0068, 0.3563, 0.3549]], "relaxed_in": "r²SCAN+rVV10", "starting_structure": "a measured one from the Crystallography Open Database"}, "values": {"electron_mass_mₑ": 3.1, "electron_masses_by_direction_mₑ": {"in the ab plane": 2.7, "along c": 4.5}, "electron_density_of_states_mass_mₑ": 5.1, "effective_density_of_conduction_states_at_300_K_per_cm3": 2.9e+20, "conduction_bottom_at": "zone-boundary point k = (0.5, 0, 0.5)", "distance_to_the_next_conduction_band_eV": 0.15, "hole_mass_mₑ": 24, "hole_masses_by_direction_mₑ": {"in the ab plane": 16, "along c": "over 50"}, "hole_density_of_states_mass_mₑ": 10, "effective_density_of_valence_states_at_300_K_per_cm3": 8.3e+20, "valence_top_at": "Γ", "distance_to_the_next_valence_band_eV": 0.08}, "ground_state": {"method": "r²SCAN+rVV10", "program": "dft", "energy_above_hull_meV_per_atom": 43, "magnetic_order": "none"}, "notes_on_the_results": {"notes": ["Holes, whose edge lies at Γ: 16.2 mₑ in the ab plane and 360 along c, with a harmonic mean of 23.8. Their density-of-states mass, with all bands and valleys, is 10.3 mₑ. At the edge's own wavevector, the next band lies 0.23 eV lower. Among the states within 0.1 eV of the edge, that vertical distance falls to about 0.08 eV.", "The remaining notes are on the crystal's structure and ground state.", "The ground state's band edges weren't searched for again with spin–orbit coupling, so its gap with that may be too wide."], "on_the_method": {"known_error": "We have no test on bands as narrow as its electrons' and holes', whose masses depend strongly on the functional, and whose real carriers often hop as small polarons."}}, "run_times": {"this_property": ["r²SCAN+rVV10 single point with band energies, 5 runs (35 atoms, 25 k-points): from 12 s (bands at 20 k-points) to 2.8 min (bands at 320 k-points) on 16 vCPUs (AMD EPYC), summing to 6.5 min.", "BoltzTraP2, band interpolation and Boltzmann transport (35 atoms, 13 bands, 305 irreducible k-points): 7 s on 4 vCPUs (AMD EPYC).", "Together these used 1.7 vCPU-hours."]}}